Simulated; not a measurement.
{"material": "amorphous As₅₀Ga₁₇Te₃₃", "nominal_atomic_percent": {"As": 50.0, "Ga": 17.0, "Te": 33.0}, "how_its_cells_were_made": "A learned potential (a NEP) cooled 6 melts of about 100 atoms (starting temperature 1200 K) at 0.7 K/ps, under 0.3 GPa, and another, PET-MAD, annealed them. VASP, in r²SCAN+rVV10 without spin, then relaxed each glass's atoms and volume at 0 K. The melts were cooled under a load, which was chosen to bring six trial glasses near their measured densities. So fast a quench leaves more disorder than a real glass has, and the composition may really crystallise or unmix.", "cell": "Number 3 of 6. One cell's values scatter about the glass's.", "atoms_in_the_cell": {"As": 49, "Ga": 17, "Te": 32}, "structure": {"method": "A learned potential's quench, last relaxed in r²SCAN+rVV10 by our DFT code.", "cubic_cell_side_angstrom": 14.267, "positions_angstrom": {"As": [[9.21, 9.24, 7.63], [10.0, 5.56, 12.97], [12.28, 3.97, 11.33], [3.83, 6.19, 5.51], [0.37, 4.07, 10.57], [3.16, 10.95, 14.24], [2.97, 7.71, 3.7], [10.95, 3.12, 5.84], [1.54, 0.25, 10.1], [7.33, 0.69, 11.77], [2.39, 9.64, 6.42], [4.06, 5.73, 0.41], [4.32, 5.75, 9.88], [5.14, 7.13, 12.96], [5.17, 13.99, 9.38], [13.79, 0.75, 8.76], [6.2, 5.4, 11.52], [10.99, 8.73, 9.33], [2.06, 5.53, 13.16], [5.48, 11.85, 8.32], [0.51, 7.94, 3.98], [0.92, 12.36, 11.2], [6.08, 12.49, 14.16], [0.47, 6.53, 10.2], [2.62, 12.98, 12.93], [3.62, 7.99, 1.4], [7.97, 7.56, 9.11], [11.27, 6.13, 10.86], [1.05, 10.21, 2.94], [10.61, 7.71, 13.99], [6.31, 11.91, 2.31], [11.1, 11.86, 3.67], [2.73, 7.09, 11.29], [3.24, 10.14, 4.17], [5.17, 10.78, 12.69], [13.98, 6.74, 1.97], [7.57, 0.38, 9.32], [5.23, 3.73, 13.05], [1.02, 13.98, 0.23], [0.31, 12.07, 4.4], [5.01, 1.6, 11.9], [8.53, 12.88, 13.95], [11.88, 12.25, 7.13], [13.04, 13.21, 2.81], [12.63, 10.74, 5.31], [8.28, 13.58, 2.06], [14.26, 3.19, 8.28], [5.68, 5.24, 4.17], [12.23, 4.68, 13.7]], "Ga": [[6.3, 3.28, 5.53], [1.43, 7.46, 0.33], [12.03, 7.26, 7.59], [9.15, 4.82, 3.37], [9.36, 10.68, 0.53], [8.11, 5.66, 7.53], [6.55, 8.97, 13.75], [4.83, 0.46, 14.09], [7.39, 3.35, 14.16], [3.8, 1.04, 7.76], [4.5, 8.38, 6.6], [9.48, 11.77, 7.44], [13.11, 2.95, 2.62], [6.06, 12.22, 6.04], [11.12, 12.62, 10.74], [3.15, 11.42, 7.89], [12.38, 0.82, 12.79]], "Te": [[8.04, 5.54, 1.19], [1.01, 9.73, 13.38], [6.46, 9.68, 5.45], [4.46, 13.32, 4.26], [10.59, 8.33, 5.59], [9.02, 9.24, 12.53], [12.62, 10.86, 9.23], [0.63, 1.59, 12.66], [10.64, 4.85, 7.92], [7.86, 6.5, 4.97], [2.64, 3.38, 8.18], [1.8, 13.63, 7.35], [2.9, 0.95, 1.52], [5.38, 8.15, 9.18], [11.54, 9.98, 1.89], [0.97, 4.45, 2.29], [4.2, 1.67, 5.21], [8.4, 13.37, 5.79], [6.68, 1.47, 1.69], [11.41, 2.36, 0.59], [11.74, 4.91, 4.03], [6.65, 3.59, 8.09], [13.15, 1.05, 4.41], [0.34, 6.86, 7.6], [8.57, 12.15, 9.96], [11.49, 0.94, 10.24], [12.74, 7.77, 12.33], [8.68, 2.46, 4.4], [8.9, 2.7, 12.14], [7.41, 9.47, 1.94], [11.89, 12.57, 13.25], [2.31, 10.44, 10.15]]}}, "density": {"method": "The volume that VASP's r²SCAN+rVV10 gave after the learned potential's quench.", "known_error": "It was about 4% under the measured density in 32 chalcogenide glasses and films.", "g_per_cm3": 5.11}, "thermal_conductivity": {"method": "Calculated by the harmonic theory of Allen and Feldman, in r²SCAN+rVV10 without spin, by our plane-wave PAW DFT code. That relaxed the cell's atoms again at its volume, to 0.003 eV/Å, and found its force constants by perturbation theory, at 420 eV and Γ. They were interpolated to 4×4×4 wavevectors, with the long-ranged forces of the Born charges. A mode's diffusivity sums its couplings to the others by the heat flux, and we gave that sum's delta function a Gaussian's standard deviation of 0.41 meV, which is four spacings of the lower half of the modes. The modes have Bose–Einstein statistics, and the structure is frozen at every temperature. Anharmonicity, the long free paths of sound waves, any electrons' heat and a film's interfaces are left out.", "known_error": "It usually reads low, and it failed its check on changes. For about 35 chalcogenide glasses and films at room temperature, it gave a median of about 0.75 of the measured value, and 0.6 to 1.15 for eight in ten. Most bulk selenides read about 0.7, as did Ge₂Sb₂Te₅, the best-measured film, while one laboratory's films and two Te-rich glasses mostly read high. It followed the changes among bulk Ge–Ga–Se glasses, but among like tellurides it did worse than assuming none. Other temperatures are unchecked, and many such glasses soften or crystallise below 600 K.", "at_300_k_w_per_m_k": 0.16, "along_x_y_and_z_at_300_k_w_per_m_k": [0.154, 0.174, 0.153], "by_temperature_w_per_m_k": {"100 K": 0.145, "150 K": 0.154, "200 K": 0.157, "250 K": 0.159, "300 K": 0.16, "400 K": 0.161, "500 K": 0.162, "600 K": 0.162}}, "dielectric_response": {"method": "Perturbation theory in r²SCAN+rVV10 by our DFT code, on one shifted k-point, with the ions' part from the harmonic modes at Γ. One soft mode can dominate that part in a cell.", "known_error": "These weren't checked against measurements, and defect levels in a quenched cell's gap can inflate them. In 99 chalcogenide cells the electronic constant was a median 6% above that of a method in VASP, and the static one 9%. In this cell, the program warned that the k-points may be too few for this response.", "electronic_dielectric_constant": 14.1, "static_dielectric_constant": 19.9, "mean_born_charges_e": {"As": 0.12, "Ga": 2.34, "Te": -1.42}}, "run_times": ["r²SCAN+rVV10 relaxation, perturbation theory with a field and Allen–Feldman sums in our DFT code (98 atoms): 3,171 s on 16 vCPUs (AMD EPYC)."]}